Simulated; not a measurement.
{"formula": "Ba3TiO5", "space_group": "I4/mcm", "property": "Seebeck coefficient against doping and temperature", "of": {"carriers": "electrons"}, "method": {"name": "Boltzmann equation at a constant relaxation time, on r²SCAN's bands with spin–orbit coupling", "program": "The DFT code and BoltzTraP2 26.3.1", "known_error": "In our only tests with gaps over 1 eV in r²SCAN, on three oxides and TiCoSb, whose gaps reach 2.2 eV, it fell short of all 14 measured coefficients, typically by a third."}, "notes": ["BoltzTraP2 interpolated the bands from 326 k-points that symmetry leaves distinct, and misses further points near the edges by about 1 meV.", "Each mass is that of one parabolic band with as many electrons and the same conductivity or Seebeck coefficient.", "The values without an axis are for grains of all orientations side by side.", "While one sign of carrier conducts, the coefficient depends on how the relaxation time changes with energy, and not on its length. The second set of values has scattering in proportion to the density of states, which in doped crystals missed measurements by more, nearly always falling short, and sometimes had the wrong sign.", "The highest power factor is sought among the dopings of 10¹⁷ to 10²¹ per cm³ that give the coefficient the carriers' own sign, and leave the Fermi level within 0.5 eV of the gap.", "Doping only moves the Fermi level in the static crystal's bands, which is crude at 10²¹ per cm³. Phonon drag and polarons are left out, and whether the crystal can be so doped or so heated isn't calculated.", "The remaining notes are on the crystal's structure and ground state.", "In a wide-gap oxide of Ti, V, Nb, Ta, Mo or W, the gap in r²SCAN is typically 0 to 15% below the measured edge of absorption, by our tests."], "values": {"net_doping_per_cm3": [1e+18, 1e+19, 1e+20, 1e+21], "seebeck_coefficient_microvolt_per_K": {"300 K": [-623, -426, -241, -84], "600 K": [-714, -516, -319, -130], "900 K": [-747, -549, -351, -152]}, "seebeck_coefficient_with_scattering_by_density_of_states_microvolt_per_K": {"300 K": [-516, -321, -154, -74], "600 K": [-656, -458, -269, -117], "900 K": [-716, -518, -322, -140]}, "seebeck_coefficient_by_axis_microvolt_per_K": {"a": {"300 K": [-606, -410, -226, -77], "600 K": [-703, -505, -309, -126], "900 K": [-741, -543, -345, -150]}, "c": {"300 K": [-643, -446, -258, -90], "600 K": [-725, -527, -329, -134], "900 K": [-752, -554, -355, -153]}}, "conductivity_over_relaxation_time_1e18_per_ohm_m_s": {"300 K": [0.018, 0.18, 1.8, 17], "600 K": [0.017, 0.17, 1.7, 16], "900 K": [0.016, 0.16, 1.6, 15]}, "conductivity_over_relaxation_time_by_axis_1e18_per_ohm_m_s": {"a": {"300 K": [0.015, 0.15, 1.5, 12], "600 K": [0.013, 0.13, 1.2, 11], "900 K": [0.011, 0.11, 1.1, 10]}, "c": {"300 K": [0.025, 0.25, 2.5, 27], "600 K": [0.026, 0.26, 2.6, 26], "900 K": [0.025, 0.25, 2.5, 24]}}, "fermi_level_above_the_conduction_band_bottom_eV": {"300 K": [-0.11, -0.05, 0.02, 0.13], "600 K": [-0.29, -0.17, -0.05, 0.11], "900 K": [-0.49, -0.31, -0.13, 0.09]}, "conductivity_mass_in_electron_masses": {"300 K": [1.5, 1.5, 1.5, 1.7], "600 K": [1.6, 1.7, 1.7, 1.8], "900 K": [1.8, 1.8, 1.8, 1.9]}, "seebeck_mass_in_electron_masses": {"300 K": [2.7, 2.7, 2.9, 2.9], "600 K": [2.8, 2.8, 2.8, 2.5], "900 K": [2.4, 2.4, 2.4, 2.1]}, "highest_power_factor_over_relaxation_time_1e10_W_per_m_K2_s": {"300 K": 14, "600 K": 29, "900 K": 35}, "doping_at_that_power_factor_per_cm3": {"300 K": 4e+20, "600 K": 6e+20, "900 K": 7e+20}, "seebeck_coefficient_at_that_power_factor_microvolt_per_K": {"300 K": -138, "600 K": -167, "900 K": -182}, "gap_of_these_bands_eV": 3.15}, "structure": {"cell": {"a": 7.31, "c": 11.894}, "sites": [["Ba", "4a", 0, 0, 0.25], ["Ba", "8h", 0.1799, 0.6799, 0], ["Ti", "4b", 0, 0.5, 0.25], ["O", "4c", 0, 0, 0], ["O", "16l", 0.1391, 0.6391, 0.3427]], "relaxed_in": "r²SCAN", "starting_structure": "a calculated one from the Materials Project"}, "ground_state": {"method": "r²SCAN", "program": "dft", "energy_above_hull_meV_per_atom": 0, "magnetic_order": "none"}, "notes_on_the_results": {"notes": ["The bands have a gap of 3.16 eV, against a gap of 3.18 eV without spin–orbit coupling.", "Within 0.3 eV of their bottom, the conduction bands have minima at the zone-boundary point k = (0, 0, 1) (one valley) and at the zone-boundary point k = (0.5, 0.5, 0) (2 valleys, 0.04 eV higher). Here k is in the reciprocal axes of the conventional cell. Valleys with a barrier of under 15 meV between them count as one."]}, "run_times": {"this_property": ["r²SCAN+SOC single point with band energies, 3 runs (18 atoms, 32 k-points): from 47 s (bands at 18 k-points) to 13 min (bands at 242 k-points) on 16 vCPUs (Intel Xeon), summing to 17 min.", "BoltzTraP2, band interpolation and Boltzmann transport (18 atoms, 14 bands, 326 irreducible k-points): 8 s on 4 vCPUs (AMD EPYC).", "BoltzTraP2, band interpolation and search for valleys (18 atoms, 14 bands, 326 irreducible k-points): 4 s on 4 vCPUs (AMD EPYC).", "Together these used 4.6 vCPU-hours."]}}